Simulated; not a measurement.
{"material": "amorphous Si₂₃As₁₁Se₅₈Te₈", "nominal_atomic_percent": {"As": 11.0, "Se": 58.0, "Si": 23.0, "Te": 8.0}, "how_its_cells_were_made": "A learned potential (a NEP) cooled 6 melts of about 100 atoms (starting temperature 1200 K) at 0.7 K/ps, under 0.3 GPa, and another, PET-MAD, annealed them. VASP, in r²SCAN+rVV10 without spin, then relaxed each glass's atoms and volume at 0 K. The melts were cooled under a load, which was chosen to bring six trial glasses near their measured densities. So fast a quench leaves more disorder than a real glass has, and the composition may really crystallise or unmix.", "cell": "Number 5 of 6. One cell's values scatter about the glass's.", "atoms_in_the_cell": {"As": 10, "Se": 57, "Si": 23, "Te": 8}, "structure": {"method": "A learned potential's quench, last relaxed in r²SCAN+rVV10 by our DFT code.", "cubic_cell_side_angstrom": 14.592, "positions_angstrom": {"As": [[10.04, 12.14, 9.1], [4.41, 0.95, 5.95], [6.7, 4.24, 9.68], [13.13, 6.36, 0.52], [10.45, 0.11, 6.83], [1.86, 7.42, 14.41], [7.1, 13.38, 6.58], [3.63, 13.25, 6.54], [13.71, 4.55, 2.12], [13.36, 11.1, 4.95]], "Se": [[5.56, 10.81, 13.27], [7.93, 7.7, 4.56], [12.07, 7.98, 1.95], [8.9, 0.5, 2.94], [8.49, 0.22, 8.17], [2.39, 12.92, 13.92], [13.74, 3.39, 11.24], [1.54, 9.91, 10.3], [0.14, 14.43, 2.08], [2.14, 1.48, 11.84], [9.6, 4.88, 2.54], [7.73, 3.19, 11.56], [3.53, 1.23, 0.9], [5.38, 0.37, 12.31], [14.16, 7.88, 7.75], [13.31, 14.59, 9.65], [8.76, 10.27, 0.76], [11.56, 3.08, 8.1], [4.68, 2.91, 9.41], [6.33, 13.18, 1.34], [8.55, 11.68, 10.94], [2.88, 6.02, 1.51], [8.47, 7.91, 8.43], [9.37, 13.95, 14.08], [4.38, 3.96, 13.04], [10.67, 1.86, 11.58], [5.82, 11.54, 4.84], [7.15, 5.87, 14.41], [5.51, 9.35, 1.85], [6.21, 4.54, 3.31], [9.22, 8.24, 12.16], [14.47, 6.62, 11.36], [3.03, 9.61, 6.92], [11.63, 11.07, 13.12], [0.7, 3.01, 8.17], [2.29, 14.51, 8.16], [2.77, 6.73, 9.38], [5.69, 0.64, 3.94], [13.69, 0.69, 6.12], [2.09, 9.71, 0.6], [7.37, 2.42, 0.39], [5.37, 9.57, 9.68], [6.04, 6.22, 10.87], [11.44, 10.18, 9.61], [14.27, 11.57, 7.14], [10.71, 5.65, 10.13], [3.93, 7.58, 13.18], [2.95, 12.64, 3.1], [5.39, 13.24, 8.22], [11.76, 1.83, 1.26], [13.72, 14.54, 13.15], [5.44, 6.59, 7.2], [8.57, 4.72, 6.3], [11.62, 12.56, 1.79], [2.39, 1.72, 4.84], [0.51, 9.5, 4.46], [12.88, 8.18, 12.13]], "Si": [[10.2, 11.91, 0.1], [7.61, 4.4, 1.5], [6.59, 11.0, 0.72], [3.25, 8.96, 9.09], [2.29, 13.99, 1.37], [0.75, 9.6, 6.71], [4.27, 2.23, 11.53], [4.26, 9.39, 14.51], [1.23, 1.32, 6.72], [7.65, 6.78, 6.62], [5.21, 13.07, 3.34], [6.29, 7.57, 9.07], [13.4, 1.72, 8.13], [0.78, 7.83, 9.66], [12.88, 1.27, 11.5], [3.36, 0.3, 13.4], [11.02, 6.79, 12.1], [6.61, 3.9, 13.41], [11.64, 3.57, 10.37], [10.51, 14.53, 1.4], [10.21, 10.2, 11.52], [13.82, 1.21, 0.47], [8.12, 5.43, 4.18]], "Te": [[12.18, 7.0, 4.33], [0.48, 3.39, 0.23], [8.58, 11.15, 7.01], [11.31, 9.36, 5.35], [1.0, 6.05, 3.2], [11.14, 5.09, 13.9], [10.15, 12.55, 5.24], [10.2, 1.74, 4.73]]}}, "density": {"method": "The volume that VASP's r²SCAN+rVV10 gave after the learned potential's quench.", "known_error": "It was about 4% under the measured density in 32 chalcogenide glasses and films.", "g_per_cm3": 3.7}, "thermal_conductivity": {"method": "Calculated by the harmonic theory of Allen and Feldman, in r²SCAN+rVV10 without spin, by our plane-wave PAW DFT code. That relaxed the cell's atoms again at its volume, to 0.003 eV/Å, and found its force constants by perturbation theory, at 300 eV and Γ. They were interpolated to 4×4×4 wavevectors, with the long-ranged forces of the Born charges. A mode's diffusivity sums its couplings to the others by the heat flux, and we gave that sum's delta function a Gaussian's standard deviation of 0.46 meV, which is four spacings of the lower half of the modes. The modes have Bose–Einstein statistics, and the structure is frozen at every temperature. Anharmonicity, the long free paths of sound waves, any electrons' heat and a film's interfaces are left out.", "known_error": "It usually reads low, and it failed its check on changes. For about 35 chalcogenide glasses and films at room temperature, it gave a median of about 0.75 of the measured value, and 0.6 to 1.15 for eight in ten. Most bulk selenides read about 0.7, as did Ge₂Sb₂Te₅, the best-measured film, while one laboratory's films and two Te-rich glasses mostly read high. It followed the changes among bulk Ge–Ga–Se glasses, but among like tellurides it did worse than assuming none. Other temperatures are unchecked, and many such glasses soften or crystallise below 600 K.", "at_300_k_w_per_m_k": 0.128, "along_x_y_and_z_at_300_k_w_per_m_k": [0.136, 0.107, 0.143], "by_temperature_w_per_m_k": {"100 K": 0.107, "150 K": 0.117, "200 K": 0.122, "250 K": 0.126, "300 K": 0.128, "400 K": 0.131, "500 K": 0.132, "600 K": 0.133}}, "dielectric_response": {"method": "Perturbation theory in r²SCAN+rVV10 by our DFT code, on one shifted k-point, with the ions' part from the harmonic modes at Γ. One soft mode can dominate that part in a cell.", "known_error": "These weren't checked against measurements, and defect levels in a quenched cell's gap can inflate them. In 99 chalcogenide cells the electronic constant was a median 6% above that of a method in VASP, and the static one 9%.", "electronic_dielectric_constant": 5.46, "static_dielectric_constant": 7.36, "mean_born_charges_e": {"As": 1.35, "Se": -1.14, "Si": 2.28, "Te": -0.15}}, "run_times": ["r²SCAN+rVV10 relaxation, perturbation theory with a field and Allen–Feldman sums in our DFT code (98 atoms): 739 s on 16 vCPUs (AMD EPYC)."]}